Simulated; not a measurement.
{"formula": "Ca2Rh4PtSb3", "space_group": "P-4m2", "property": "electric field gradients and quadrupole couplings", "method": {"name": "r²SCAN", "program": "dft", "known_error": "These runs use's own PAW data, which differ from the ground state's."}, "notes": ["The gradients are for atoms at rest. Vzz is the tensor's principal value of largest size. A coupling is the size of eQVzz/h, for the isotope's tabulated quadrupole moment Q (Stone, IAEA, INDC(NDS)-0833, 2021). A site's number counts its element's sites in the structure's order.", "Spin–orbit coupling is left out, which can move the gradients at and beside Pt and Sb. In our tests it moved some heavy elements' by next to nothing, and Bi's in Bi₂Se₃ by over half.", "We haven't compared a gradient at Pt with measurement, so the known error doesn't cover it."], "caution": "Some of these results are doubtful; see the notes after them.", "structure": {"cell": {"a": 4.309, "c": 10.961}, "sites": [["Ca", "2g", 0, 0.5, 0.2615], ["Rh", "1a", 0, 0, 0], ["Rh", "1b", 0.5, 0.5, 0], ["Rh", "2g", 0, 0.5, 0.6358], ["Pt", "1c", 0.5, 0.5, 0.5], ["Sb", "1d", 0, 0, 0.5], ["Sb", "2g", 0, 0.5, 0.8658]], "relaxed_in": "r²SCAN", "starting_structure": "a calculated one from the Alexandria database"}, "values": {"sites": {"Ca": {"Vzz_1e21_V_per_m2": -1.02, "asymmetry": 0.85, "isotope": "43Ca", "quadrupole_coupling_size_MHz": 1.0, "highest_NQR_line_MHz": 0.198}, "Rh1": {"Vzz_1e21_V_per_m2": 0.44, "asymmetry": 0.0}, "Rh2": {"Vzz_1e21_V_per_m2": 0.99, "asymmetry": 0.0}, "Rh3": {"Vzz_1e21_V_per_m2": 1.1, "asymmetry": 0.87}, "Pt": {"Vzz_1e21_V_per_m2": -2.24, "asymmetry": 0.0, "Vzz_axis": "along c"}, "Sb1": {"Vzz_1e21_V_per_m2": -10.3, "asymmetry": 0.0, "isotope": "121Sb", "quadrupole_coupling_size_MHz": 135, "highest_NQR_line_MHz": 40.5}, "Sb2": {"Vzz_1e21_V_per_m2": -12.0, "asymmetry": 0.2, "isotope": "121Sb", "quadrupole_coupling_size_MHz": 158, "highest_NQR_line_MHz": 47.1}}}, "ground_state": {"method": "r²SCAN", "program": "dft", "energy_above_hull_meV_per_atom": 95, "magnetic_order": "none"}, "notes_on_the_results": {"notes": ["By Löwdin's projections in the DFT code, Pt's d orbitals hold 9.05 electrons, and dxy + dx²−y² − (dxz + dyz)/2 − dz² is −0.03, with z along the axis of Vzz. These counts move charge from anions to cations, so they compare only between sites with like neighbours, and to about 0.03 electron. A positive imbalance makes Vzz more positive, but uneven p orbitals, which aren't counted, often outweigh it.", "The gradient at Pt is what is left of large parts that cancel.", "At Ca, Rh1, Rh2, Rh3, Sb1 and Sb2, a coarser mesh of k-points may change the gradient by up to a quarter, or by 0.04 × 10²¹ V/m² where it is small.", "Where the asymmetry is near 1, Vzz's sign and axis say little."]}, "run_times": {"this_property": ["r²SCAN single point with electric field gradients (10 atoms, 1,960 k-points): 3.4 min on 4 vCPUs (Intel Xeon).", "r²SCAN single point with electric field gradients on a coarser k-mesh as a check (10 atoms, 968 k-points): 1.8 min on 4 vCPUs (Intel Xeon).", "r²SCAN single point (10 atoms, 432 k-points): 77 s on 4 vCPUs (Intel Xeon).", "Together these used 26 vCPU-minutes."]}}